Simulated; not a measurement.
{"guest": "Mo", "face": "Ti₅Si₃(0001)", "about": "Mo in place of Ti, from the face inwards. That bears on whether it gathers at the face of a growing film of Ti5Si3, or is buried in it. The face was cut from the crystal with a = 7.44, c = 5.10 Å, with Si and Ti outermost. In r²SCAN+rVV10 a thinner clean slab has a lower magnetic state, which isn't used.", "method": "Plane-wave PAW DFT in VASP 6.6.1, with its usual datasets at 450 eV. rev-vdW-DF2 made the structures, from the proposals of the learned potential PET-MAD. RPBE, BEEF-vdW and r²SCAN+rVV10 are single points on those, with all lengths scaled to each one's own lattice. The face is an ideal one, in a small cell with no other defect, and energies are electronic unless they say otherwise. The slab is Ti28Si18, 12.8 Å thick with its lowest 16 atoms held, in a cell of 0.48 nm² by 26.3 Å. Its k-mesh is 3×3 for structures and 5×5 for energies, which are extrapolated from a Gaussian smearing of 0.2 eV, and have a dipole correction. The slab's runs have no spin, and each state was tested for a magnet from one start in rev-vdW-DF2. Against rev-vdW-DF2's, lengths are +1.1% in RPBE, +0.2% in BEEF-vdW, +0.0% in r²SCAN+rVV10. The guest is counted from solid Mo, and the atom that it replaces from solid Ti, which needn't be in equilibrium with this compound.", "search": "One Ti atom was replaced in each of 4 of its planes, which belong to 2 unlike sublattices. Energies are compared within each. At each site, PET-MAD relaxed 32 starts up to 1.5 Å off the site, and DFT the lowest one or two that stayed within 2.4 Å of it and left the other atoms on theirs. Any structure in which whole planes of the film had slid was set aside, even if lower, since these values are for the unfaulted film. The guest may be lower between the atoms, on top of the face, or where a neighbour has filled the site, none of which is sought here, and nor is any barrier.", "known_errors": ["Our check against measurements, mostly quoted ones, had only lone atoms in pure metals, with no halogen and only two on a lattice site. It added the interstitials' zero-point energies. For the deepest H's energy against the enthalpy of solution in the bulk, in 14 cases (H), rev-vdW-DF2 was off by a mean 0.11 eV (24% of their mean size), and by 21% in the changes between them, which met our mark. The first figure is 42% in RPBE, 52% in BEEF-vdW and 23% in r²SCAN+rVV10. For the face's state against the deepest, beside the enthalpy of segregation, in 15 cases (C, S, Si and H), rev-vdW-DF2 was off by a mean 0.29 eV (23% of their mean size), and by 56% in the changes between them, which missed our mark. The first figure is 25% in RPBE, 25% in BEEF-vdW and 30% in r²SCAN+rVV10. Those on a lattice site were off by 0.70 eV (50%) and 0.75 eV (79%), against measurements that we had marked beforehand as weak.", "In random samples, the differences between a case's states and tops moved by a mean 0.01 eV (1% of their mean size) and at most 0.10 eV, in 174 cases, with two more k-points each way in rev-vdW-DF2. Lone atoms' formation energies then moved by a mean 0.01 eV (1% of their mean size) and at most 0.14 eV, in 171 cases. The Bader charges' grid wasn't tested.", "Our DFT code, a second code with its own datasets, differed on the energies between states and tops by a mean 0.02 eV (1% of their mean size) and at most 0.14 eV, in 122 cases, and in r²SCAN+rVV10 by a mean 0.02 eV (1% of their mean size) and at most 0.15 eV, in 122 cases. It didn't repeat the formation energies.", "On lattice sites, a larger slab moved those differences in rev-vdW-DF2 by a mean 0.11 eV (13% of their mean size) and at most 0.53 eV, in 18 cases, and the formation energies by a mean 0.09 eV (5% of their mean size) and at most 0.59 eV, in 20 cases.", "Between the atoms, a larger slab moved those differences in rev-vdW-DF2 by a mean 0.08 eV (4% of their mean size) and at most 0.37 eV, in 9 cases, and the formation energies by a mean 0.05 eV (4% of their mean size) and at most 0.20 eV, in 9 cases.", "With three times the starts, on the same potential, 1 of 119 states and 1 of 15 tops were new or over 0.05 eV lower."], "sites": [{"site_under_the_outermost_atoms_Å": 0.2, "sublattice": "A", "the_guest_lies": "in the site", "formation_energy_eV": {"rev-vdW-DF2": 0.61, "RPBE": 0.58, "BEEF-vdW": 0.57, "r²SCAN+rVV10": 0.64, "range": "0.07 eV, 12% of their mean size", "signs": "agree"}, "energy_over_that_at_5.1_Å_eV": {"rev-vdW-DF2": -0.14, "RPBE": -0.15, "BEEF-vdW": -0.12, "r²SCAN+rVV10": -0.17, "range": "0.05 eV, 34% of their mean size", "signs": "agree"}, "in_rev-vdW-DF2": {"move_off_the_site_Å": 0.51, "height_over_the_clean_face's_outermost_atoms_Å": -0.52, "nearest_neighbours_Å": {"Si": [2.56, 2.56, 2.57, 3.06], "Ti": [2.69, 2.69, 2.94, 2.94, 3.09, 3.09]}, "bader_charge_e": -0.38, "largest_move_of_a_film_atom_Å": 0.09, "it_and_its_neighbours_Å": "Mo 0.00 0.00 -0.52; Si -0.08 -2.51 -0.03; Si -0.08 2.51 -0.03; Si 1.47 0.00 -2.63; Ti -0.59 1.60 -2.60; Ti -0.59 -1.60 -2.60; Ti -2.45 1.58 -0.15; Ti -2.45 -1.58 -0.15; Si 3.01 0.00 0.05; Ti 2.18 -2.10 -1.13; Ti 2.18 2.10 -1.13"}}, {"site_under_the_outermost_atoms_Å": 1.1, "sublattice": "B", "the_guest_lies": "in the site", "formation_energy_eV": {"rev-vdW-DF2": 0.34, "RPBE": 0.28, "BEEF-vdW": 0.28, "r²SCAN+rVV10": 0.37, "range": "0.09 eV, 28% of their mean size", "signs": "agree"}, "energy_over_that_at_3.8_Å_eV": {"rev-vdW-DF2": 0.1, "RPBE": 0.1, "BEEF-vdW": 0.09, "r²SCAN+rVV10": 0.14, "range": "0.05 eV, 47% of their mean size", "signs": "agree"}, "in_rev-vdW-DF2": {"move_off_the_site_Å": 0.05, "height_over_the_clean_face's_outermost_atoms_Å": -1.18, "nearest_neighbours_Å": {"Si": [2.54, 2.54, 2.54, 2.67, 2.67, 2.67], "Ti": [2.65, 3.0, 3.0, 3.0]}, "bader_charge_e": 0.03, "largest_move_of_a_film_atom_Å": 0.07, "it_and_its_neighbours_Å": "Mo 0.00 0.00 -1.18; Si -2.25 -0.35 -0.06; Si 1.43 -1.78 -0.06; Si 0.83 2.12 -0.06; Ti 0.00 0.00 -3.83; Si -0.77 2.15 -2.58; Si -1.48 -1.74 -2.58; Si 2.24 -0.41 -2.58; Ti 2.79 0.52 -0.23; Ti -1.85 2.16 -0.23; Ti -0.95 -2.68 -0.23"}}, {"site_under_the_outermost_atoms_Å": 3.8, "sublattice": "B", "the_guest_lies": "in the site", "formation_energy_eV": {"rev-vdW-DF2": 0.24, "RPBE": 0.17, "BEEF-vdW": 0.18, "r²SCAN+rVV10": 0.23, "range": "0.07 eV, 34% of their mean size", "signs": "agree"}, "in_rev-vdW-DF2": {"move_off_the_site_Å": 0.01, "height_over_the_clean_face's_outermost_atoms_Å": -3.84, "nearest_neighbours_Å": {"Ti": [2.54, 2.66, 3.12, 3.12, 3.12, 3.13, 3.13, 3.13], "Si": [2.59, 2.59, 2.59, 2.62, 2.62, 2.62]}, "bader_charge_e": -0.1, "largest_move_of_a_film_atom_Å": 0.05, "it_and_its_neighbours_Å": "Mo 0.00 0.00 -3.84; Ti 0.00 0.00 -6.38; Si -0.77 2.15 -2.62; Si 2.25 -0.41 -2.62; Si -1.48 -1.74 -2.62; Si -2.25 -0.39 -5.12; Si 0.79 2.15 -5.12; Si 1.46 -1.76 -5.12; Ti 0.00 0.00 -1.18; Ti 1.89 2.15 -2.62; Ti 0.92 -2.72 -2.62; Ti -2.81 0.56 -2.62; Ti -1.88 2.16 -5.11; Ti -0.93 -2.70 -5.11; Ti 2.81 0.55 -5.11"}}, {"site_under_the_outermost_atoms_Å": 5.1, "sublattice": "A", "the_guest_lies": "in the site", "formation_energy_eV": {"rev-vdW-DF2": 0.75, "RPBE": 0.73, "BEEF-vdW": 0.69, "r²SCAN+rVV10": 0.82, "range": "0.13 eV, 17% of their mean size", "signs": "agree"}, "in_rev-vdW-DF2": {"move_off_the_site_Å": 0.13, "height_over_the_clean_face's_outermost_atoms_Å": -5.11, "nearest_neighbours_Å": {"Si": [2.57, 2.57, 2.58, 2.65, 2.71], "Ti": [3.05, 3.05, 3.08, 3.08, 3.11, 3.11]}, "bader_charge_e": -0.14, "largest_move_of_a_film_atom_Å": 0.07, "it_and_its_neighbours_Å": "Mo 0.00 0.00 -5.11; Si -0.50 2.52 -5.15; Si -0.50 -2.52 -5.15; Si 2.58 0.00 -5.15; Si 0.98 0.00 -2.65; Si 0.96 0.00 -7.64; Ti 1.76 2.15 -3.88; Ti 1.76 -2.15 -3.88; Ti 1.76 2.16 -6.42; Ti 1.76 -2.16 -6.42; Ti -1.07 1.56 -2.65; Ti -1.07 -1.56 -2.65"}}], "run_times": ["rev-vdW-DF2 single points on a crystal at several volumes in VASP, 3 runs (1 to 16 atoms): 353 to 1,258 s each on 16 vCPUs (AMD EPYC, Intel Xeon).", "RPBE single points on a crystal at several volumes in VASP, 3 runs (1 to 16 atoms): 25 to 595 s each on 16 vCPUs (AMD EPYC).", "BEEF-vdW single points on a crystal at several volumes in VASP, 3 runs (1 to 16 atoms): 420 to 1,285 s each on 16 vCPUs (AMD EPYC, Intel Xeon).", "r²SCAN+rVV10 single points on a crystal at several volumes in VASP, 3 runs (1 to 16 atoms): 94 to 1,272 s each on 16 vCPUs (AMD EPYC, Intel Xeon).", "a search with the learned potential PET-MAD, 5 runs (46 atoms): 36 to 50 s each on 16 vCPUs (AMD EPYC, Intel Xeon).", "rev-vdW-DF2 relaxation of a slab in VASP, with the learned potential PET-MAD choosing the steps, 6 runs (46 atoms): 524 to 1,241 s each on 16 vCPUs (AMD EPYC, Intel Xeon).", "rev-vdW-DF2 single point on a slab in VASP, with Bader's charges by critic2, 5 runs (46 atoms): 531 to 1,328 s each on 16 vCPUs (AMD EPYC, Intel Xeon).", "RPBE, BEEF-vdW and r²SCAN+rVV10 single points on a slab in VASP, 5 runs (46 atoms): 2,712 to 6,455 s each on 16 vCPUs (AMD EPYC, Intel Xeon).", "rev-vdW-DF2 test for spin in VASP, 5 runs (46 atoms): 2,008 to 6,607 s each on 16 vCPUs (AMD EPYC, Intel Xeon)."]}